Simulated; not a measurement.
{"formula": "AgMgVO4", "space_group": "Pnma", "property": "point defect", "of": {"defect": "V on Mg's site"}, "method": {"name": "HSE06 supercell at one k-point, with the atoms held where r²SCAN left them after a search in PBEsol, and corrected for its size", "program": "VASP 6.6.1, with our DFT code for the band gap and the permittivities, and pydefect 0.10.1 for the correction", "known_error": "This sort of defect wasn't checked systematically, but donors' levels deeper than 0.1 eV were 0.3 eV from measured ones on average, and anion vacancies' 0.5 eV."}, "notes": ["Charges from +3 to −3 were calculated, in a supercell of 112 atoms whose images lie 11.6 Å apart. There, at one mean-value k-point, away from Γ, VASP relaxed 37 defect structures with PBEsol, and then, with r²SCAN, the best at each charge that the defect held. A relaxation stops, often at its first step in the second functional, once it is predicted to gain under 4 meV more in the first or 8 meV in the second, and that gain is counted. One that runs out of steps may have up to 50 meV left. The size correction (after Kumagai and Oba) uses a static permittivity of 13 to 30 by axis.", "Where V has a partly filled d or f shell, its levels are less sure, since its structures and spins come from semilocal functionals, and a hybrid too can misplace such a shell.", "Only the nearest neighbours are listed, so longer bonds may be left out.", "In such a compound of V, HSE06's gap may be too wide as well as too narrow, and the levels' depths err with it.", "The remaining notes are on the crystal's structure and ground state.", "r²SCAN puts Cu's and Ag's filled d levels too high, so such a compound's gap is typically 0.8 to 1.5 eV too narrow, and can close."], "caution": "Some of these results are doubtful; see the notes after them.", "structure": {"cell": {"a": 9.408, "b": 6.705, "c": 5.315}, "sites": [["Ag", "4c", 0.1507, 0.25, 0.4973], ["Mg", "4a", 0, 0, 0], ["V", "4c", 0.3218, 0.25, 0.023], ["O", "4c", 0.1348, 0.25, 0.0584], ["O", "4c", 0.3841, 0.25, 0.7141], ["O", "8d", 0.1144, 0.5516, 0.6833]], "relaxed_in": "r²SCAN", "starting_structure": "a calculated one from the Materials Project"}, "values": {"host_band_gap_eV": 3.82, "stable_charges": null, "transition_levels": [{"charges": "+2/+1", "above_valence_band_eV": null, "below_conduction_band_eV": null}, {"charges": "+1/0", "above_valence_band_eV": null, "below_conduction_band_eV": null}, {"charges": "0/-1", "above_valence_band_eV": null, "below_conduction_band_eV": null}, {"charges": "-1/-3", "above_valence_band_eV": null, "below_conduction_band_eV": null}]}, "ground_state": {"method": "r²SCAN", "program": "our DFT code", "energy_above_hull_meV_per_atom": 11, "magnetic_order": "none"}, "notes_on_the_results": {"notes": ["VASP then ran HSE06 on six of the defect's structures and on the perfect cell, with the atoms held. Those are the states that were stable in r²SCAN or might become so, with any other spin that lay lowest in PBEsol but that neither of the two could hold, and the hybrid hasn't tested any other charge. The valence-band top is the perfect cell's highest level, moved by r²SCAN's step from its k-point to the true top, and the gap of 3.8 eV is HSE06's by our DFT code.", "As the Fermi level rises through the gap, the defect's charge seems to go from +2 to +1, then 0, then −1, then −3. (+2/+1) isn't settled, and came out 0.86 eV above the valence-band top and 2.96 eV below the conduction-band bottom. (+1/0) isn't settled, and came out 2.52 eV above the valence-band top and 1.30 eV below the conduction-band bottom. (0/−1) isn't settled, and came out 3.42 eV above the valence-band top and 0.40 eV below the conduction-band bottom. (−1/−3) isn't settled: at a charge of −2, a further hole may well be held like the one before it, but this method can't show by how much. Whatever that state's energy, the charges −1 and −3 cross 3.50 eV above the valence-band top and 0.32 eV below the conduction-band bottom. The charge of −1 may not be stable at all, since the state at a charge of −2 may lie lower.", "Counting from the valence-band top, the study from r²SCAN's energies, in the same gap, has (+3/+2) at 0.65 eV; (+2/+1) at 1.32 eV; (+1/0) at 2.30 eV; (0/−1) at 3.39 eV.", "At a charge of +2, with one unpaired electron and 86% of the atoms' spin on one V, it has 6 O at 1.93 to 2.01 Å, where Mg had 6 O at 2.03 to 2.30 Å. At a charge of +1, with two unpaired electrons and 89% of the atoms' spin on one V, it has 6 O at 1.98 to 2.07 Å, where Mg had 6 O at 2.03 to 2.30 Å. At a charge of 0, with three unpaired electrons and 74% of the atoms' spin on one V, it has 6 O at 1.98 to 2.14 Å, where Mg had 6 O at 2.03 to 2.30 Å. At a charge of −1, with four unpaired electrons and 55% of the atoms' spin on one V, it has 6 O at 1.99 to 2.18 Å, where Mg had 6 O at 2.03 to 2.30 Å. At a charge of −3, with four unpaired electrons and 80% of the atoms' spin on four V, it has 6 O at 1.96 to 2.12 Å, where Mg had 6 O at 2.03 to 2.30 Å.", "At a charge of −3, HSE06 leaves a force of 3.1 eV/Å, net of any in the perfect cell, on an atom, so that state might gain up to some tenths of an eV by relaxing."]}, "run_times": {"this_property": ["Our DFT code, r²SCAN single point (28 atoms, 36 k-points): 16 s on 4 vCPUs (AMD EPYC).", "Our DFT code, HSE06 single point with band energies (28 atoms, 32 k-points, bands at 3 k-points): 2.3 min on 16 vCPUs (AMD EPYC).", "Our DFT code, r²SCAN single point with band energies (28 atoms, 64 k-points, bands at 4 k-points): 22 s on 4 vCPUs (AMD EPYC).", "Our DFT code, r²SCAN DFPT Γ-point phonons, permittivity and Born charges with their ground state (28 atoms, 48 k-points, further k-points of its own for the field's response): 2.2 min on 16 vCPUs (AMD EPYC).", "pydefect, finite-size charge corrections, 44 runs: 2 to 4 s each on 4 vCPUs, summing to 2.0 min.", "Its runs, timed or not, include those on the perfect crystal, and the semilocal search for the defect's structures."]}}